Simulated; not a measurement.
{"formula": "AgAuNb2Se4", "space_group": "P-3m1", "property": "orbital make-up of the electronic states", "method": {"name": "r²SCAN, with Löwdin's projections of the states", "program": "our DFT code", "known_error": "In our tests on 61 crystals, our DFT code and VASP agreed within 0.05 eV on a centre and 1 point on a share nine times in ten, but another choice of orbitals often changes a share by 10 to 60% of itself, and typically moves a centre by 0.1 eV, or by 0.3 for an early metal's d and 0.7 for a metal's p."}, "notes": ["Our DFT code projects the states on free atoms' orbitals, made orthogonal by Löwdin's method, and our own script averages over energy, so counts and shares are approximate.", "A shell's centre is the mean energy of the middle 80% of its filled states, over all its element's atoms, and its marks are the means around their 10% and 90% points. Its count includes its share of the bonds, so a formally empty shell has one too.", "Energies are from the Fermi level, and states are counted down to −12 eV, or −17 for Nb 4d and Se 4p. A shell may have gaps between its marks, so its centre is a mean and needn't be a level. Weight in a distant band can pull a mark far out, and the centre too.", "Densities of states are of both spins, and are converged to about 5%, except beside narrow peaks and in dips. Those at the Fermi level are averaged over about 0.1 eV, so beside a steep edge they take in its tail.", "The rest of the states lies in shells that aren't named, such as most elements' outer s, or in no orbital, as between the atoms. Most metals' empty p shells aren't projected on, so their neighbours' counts and shares take in part of that weight.", "These states are calculated without spin–orbit coupling, which would split Au 5d and Se 4p.", "The remaining notes are on the crystal's structure and ground state.", "r²SCAN puts Cu's and Ag's filled d levels too high, so such a compound's gap is typically 0.6 to 1.1 eV too narrow, and can close."], "values": {"filled_shells": {"Ag 4d": {"electrons_per_atom": 9.8, "centre_eV": -4.82, "lower_mark_eV": -5.9, "upper_mark_eV": -3.7}, "Au 5d": {"electrons_per_atom": 9.6, "centre_eV": -3.9, "lower_mark_eV": -5.6, "upper_mark_eV": -2.6}, "Nb 4d": {"electrons_per_atom": 4.3, "centre_eV": -2.84, "lower_mark_eV": null, "upper_mark_eV": -0.6}, "Se 4p": {"electrons_per_atom": 4.4, "centre_eV": -4.06, "lower_mark_eV": -6.4, "upper_mark_eV": -2.1}}, "states_at_the_fermi_level_per_eV_per_atom": 0.13, "mean_states_per_eV_per_atom_in_ranges_from_the_fermi_level": {"−1.5 to 0 eV": 0.33, "−0.3 to 0 eV": 0.15, "0 to 0.3 eV": 0.13, "0 to 1.5 eV": 0.26}, "shares_at_the_fermi_level_percent": {"Nb 4d": 66, "Se 4p": 13, "Au 5d": 1, "Ag 4d": 1, "the rest": 19}, "states_at_the_fermi_level_per_eV_per_atom_of_its_element": {"Ag 4d": 0.01, "Au 5d": 0.014, "Nb 4d": 0.34, "Se 4p": 0.033}}, "structure": {"cell": {"a": 3.485, "c": 16.433}, "sites": [["Ag", "1a", 0, 0, 0], ["Au", "1b", 0, 0, 0.5], ["Nb", "2d", "1/3", "2/3", 0.2523], ["Se", "2c", 0, 0, 0.1527], ["Se", "2c", 0, 0, 0.3516]], "relaxed_in": "r²SCAN", "starting_structure": "a calculated one from the Open Quantum Materials Database"}, "ground_state": {"method": "r²SCAN", "program": "our DFT code", "energy_above_hull_meV_per_atom": 80, "magnetic_order": "none"}, "notes_on_the_results": {"notes": ["Part of Nb 4d lies far down, among the s bands, which pull its lower mark down to −8.4 eV, so that isn't given as a value.", "Within 1.5 eV of the Fermi level the density of states, per eV and atom and averaged over about 0.1 eV, is highest (0.69) at −0.75 eV. It stays above half of that from −1.08 to −0.48 eV. Within 1.5 eV of the Fermi level it is lowest (0.050) at the lower end of that range."]}, "run_times": {"this_property": ["Our DFT code, r²SCAN single point with density of states (8 atoms, 432 k-points, 1,936-point k-mesh for the density of states): 12 s on 16 vCPUs (AMD EPYC)."]}}